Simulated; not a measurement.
{"formula": "NaCa2Si3O8(OH)", "space_group": "P-1", "property": "point defect", "of": {"defect": "La on Ca's site", "site": ["Ca", "2i", 0.3572, 0.9049, 0.1441]}, "method": {"name": "DD-RSH-CAM supercell at one k-point, with the atoms held where r²SCAN left them after a search in PBEsol, and corrected for its size", "program": "VASP 6.6.1, with our DFT code for the band gap and the permittivities, and pydefect 0.10.1 for the correction", "known_error": "Seventeen donors' levels were 0.19 eV from measured ones on average, but the six deeper than 0.1 eV were 0.4 off and the worst 1.7."}, "notes": ["Charges from +1 to −1 were calculated, in a supercell of 96 atoms whose images lie 10.0 Å apart. There, at one mean-value k-point, away from Γ, VASP relaxed twelve defect structures with PBEsol, and then, with r²SCAN, the best at each charge that the defect held. A relaxation stops, often at its first step in the second functional, once it is predicted to gain under 4 meV more in the first or 8 meV in the second, and that gain is counted. One that runs out of steps may have up to 50 meV left. The size correction (after Kumagai and Oba) uses a static permittivity of 5.9 to 8.0 by axis. Of two sites it is on the one that is lowest at a charge of +1, by 0.06 eV in PBEsol. Its other charges were started only there, and on another site its levels may differ.", "VASP then ran DD-RSH-CAM on four of the defect's structures and on the perfect cell, with the atoms held. Those are the states that were stable in r²SCAN or might become so, with any other spin that lay lowest in PBEsol but that neither of the two could hold, and the hybrid hasn't tested any other charge. The valence-band top is the perfect cell's highest level, moved by r²SCAN's step from its k-point to the true top, and the gap of 9.3 eV is DD-RSH-CAM's by our DFT code. DD-RSH-CAM's share of exact exchange falls from 100% at short range to 38% at long range, which is the inverse of the crystal's electronic permittivity, and is half way between at 0.3 Å.", "Where La has a partly filled d or f shell, its levels are less sure, since its structures and spins come from semilocal functionals, and a hybrid too can misplace such a shell.", "Only the nearest neighbours are listed, so longer bonds may be left out.", "In our tests on nine oxides of Zn, Cd or main-group metals, DD-RSH-CAM's gap was always wider than the measured one, by 0.7 eV on average. So this gap may be too wide, and levels may lie nearer one edge or both than is given.", "The remaining notes are on the crystal's structure and ground state.", "The gap in r²SCAN is typically 20 to 30% too narrow, by our tests."], "caution": "Some of these results are doubtful; see the notes after them.", "values": {"host_band_gap_eV": 9.27, "stable_charges": null, "transition_levels": [{"charges": "+1/0", "above_valence_band_eV": null, "below_conduction_band_eV": null}, {"charges": "0/-1", "above_valence_band_eV": null, "below_conduction_band_eV": null}]}, "structure": {"cell": {"a": 7.027, "b": 7.033, "c": 7.971, "alpha": 102.44, "beta": 95.27, "gamma": 90.71}, "sites": [["Na", "2i", 0.1579, 0.2444, 0.4459], ["Ca", "2i", 0.3572, 0.9049, 0.1441], ["Ca", "2i", 0.3588, 0.4159, 0.1528], ["H", "2i", 0.032, 0.1354, 0.1639], ["Si", "2i", 0.1536, 0.5466, 0.784], ["Si", "2i", 0.1637, 0.0989, 0.7797], ["Si", "2i", 0.3552, 0.7645, 0.5486], ["O", "2i", 0.0405, 0.9946, 0.1858], ["O", "2i", 0.0431, 0.3464, 0.1808], ["O", "2i", 0.1137, 0.3085, 0.7346], ["O", "2i", 0.2256, 0.5895, 0.6022], ["O", "2i", 0.2263, 0.9644, 0.5986], ["O", "2i", 0.3224, 0.6038, 0.9388], ["O", "2i", 0.3267, 0.1125, 0.936], ["O", "2i", 0.3746, 0.7132, 0.3458], ["O", "2i", 0.4461, 0.2028, 0.3296]], "relaxed_in": "r²SCAN", "starting_structure": "a measured one from the Crystallography Open Database"}, "ground_state": {"method": "r²SCAN", "program": "our DFT code", "energy_above_hull_meV_per_atom": 0, "magnetic_order": "none"}, "notes_on_the_results": {"notes": ["The study in r²SCAN has these doubts. At a charge of 0 the electron settles on La, whose empty 4f levels r²SCAN puts too low, so that charge's energy and levels aren't settled. The hybrid ran only on its structures, so a level beside a charge of 0 isn't settled here either.", "As the Fermi level rises through the gap, the defect's charge seems to go from +1 to 0, then −1. (+1/0) isn't settled, and came out 8.27 eV above the valence-band top and 0.99 eV below the conduction-band bottom. (0/−1) isn't settled, and came out 8.52 eV above the valence-band top and 0.75 eV below the conduction-band bottom.", "Counting from the valence-band top, the study from r²SCAN's energies, in HSE06's gap of 6.8 eV, has (+1/0) at 5.15 eV. That puts (+1/0) 1.61 eV below HSE06's conduction-band bottom. That study's energy at a charge of 0 isn't plain r²SCAN's, whose self-interaction tends to spread a carrier. The trapped electron's energy is taken from its orbital, as calculated in the same structure without that carrier. Not all of that study's levels are settled.", "At a charge of +1, it has 6 O at 2.34 to 2.49 Å, where Ca had 6 O at 2.31 to 2.43 Å. At a charge of 0, with one unpaired electron and 45% of the atoms' spin on one La, it has 6 O at 2.40 to 2.52 Å, where Ca had 6 O at 2.31 to 2.43 Å. At a charge of −1, it has 6 O at 2.39 to 2.51 Å, where Ca had 6 O at 2.31 to 2.43 Å, and lies 0.3 Å off the site.", "At a charge of 0, DD-RSH-CAM leaves a force of 1.3 eV/Å, net of any in the perfect cell, on an atom, so that state might gain up to some tenths of an eV by relaxing. With self-interaction taken out, the study in r²SCAN traps an electron 1.61 eV from the conduction-band bottom, at a charge of 0. Methods can differ by half an eV or more on such a carrier, even on one structure.", "No starting structure put a second electron into the first one's distortion, so a state with two may lie lower than any here, which would deepen its level or add one."]}, "run_times": {"this_property": ["Our DFT code, r²SCAN DFPT permittivity and Born charges with their ground state (32 atoms, 24 k-points, further k-points of its own for the field's response): 27 s on 16 vCPUs (AMD EPYC).", "Our DFT code, RPA@r²SCAN dielectric matrix at one q-point with its ground state (32 atoms, 2 k-points, 1,597 empty bands, 150 eV screening cutoff): 48 s on 16 vCPUs (AMD EPYC).", "Our DFT code, DD-RSH-CAM single point (32 atoms, 18 k-points): 2.2 min on 16 vCPUs (AMD EPYC).", "Our DFT code, DD-RSH-CAM's screened stand-in single point with band energies (32 atoms, 18 k-points, bands at 3 k-points): 2.8 min on 16 vCPUs (AMD EPYC).", "Our DFT code, r²SCAN single point (32 atoms, 24 k-points): 13 s on 4 vCPUs (Intel Xeon 6975P-C).", "Our DFT code, HSE06 single point with band energies (32 atoms, 18 k-points, bands at 3 k-points): 2.7 min on 16 vCPUs (AMD EPYC).", "Our DFT code, r²SCAN single point with band energies (32 atoms, 48 k-points, bands at 4 k-points): 10 s on 16 vCPUs (AMD EPYC).", "Our DFT code, r²SCAN DFPT Γ-point phonons, permittivity and Born charges with their ground state (32 atoms, 24 k-points, further k-points of its own for the field's response): 69 s on 16 vCPUs (AMD EPYC).", "pydefect, finite-size charge corrections, 19 runs: 2 to 3 s each on 4 vCPUs, summing to 51 s.", "Its runs, timed or not, include those on the perfect crystal, and the semilocal search for the defect's structures."]}}